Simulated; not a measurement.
{"formula": "SrAl4O7", "space_group": "C2/c", "property": "point defect", "of": {"defect": "Co on Al's site", "site": ["Al", "8f", 0.1215, 0.4402, 0.7654]}, "method": {"name": "r²SCAN supercell at one k-point, searched from several starting structures in PBEsol, corrected for its size, and set against HSE06's band edges", "program": "VASP 6.6.1, with our DFT code for the band edges and the permittivity, and pydefect 0.10.1 for the correction", "known_error": "Twenty-nine levels of Ti to Cu, nearly all in tetrahedral semiconductors, were 0.2 eV from measured ones on average, but both in gaps of over 3.5 eV were 0.8 too high; formation energies were 0.5 eV off for Schottky and Frenkel pairs, nearly all in halides, and a like calculation of neutral oxygen vacancies was 0.8 eV off."}, "notes": ["An electron that might trap itself beside it wasn't sought. Only the nearest neighbours are listed, so longer bonds may be left out.", "The remaining notes are on the crystal's structure and ground state.", "The gap in r²SCAN is typically 20 to 30% too narrow, by our tests."], "caution": "Some of these results are doubtful; see the notes after them.", "structure": {"cell": {"a": 13.059, "b": 9.03, "c": 5.549, "beta": 106.18}, "sites": [["Sr", "4e", 0, 0.1894, 0.25], ["Al", "8f", 0.1215, 0.4402, 0.7654], ["Al", "8f", 0.1685, 0.0867, 0.7942], ["O", "4e", 0, 0.475, 0.25], ["O", "8f", 0.119, 0.0377, 0.045], ["O", "8f", 0.1249, 0.259, 0.6704], ["O", "8f", 0.1903, 0.445, 0.0971]], "relaxed_in": "r²SCAN", "starting_structure": "a measured one from the Crystallography Open Database"}, "values": {"stable_charges": null, "transition_levels": null, "formation_energy_with_fermi_level_at_valence_band_top_eV": null, "formation_energy_with_fermi_level_in_mid_gap_eV": null}, "ground_state": {"method": "r²SCAN", "program": "our DFT code", "energy_above_hull_meV_per_atom": 13, "magnetic_order": "none"}, "notes_on_the_results": {"notes": ["Charges from +2 to −4 were calculated, in a supercell of 96 atoms whose images lie 10.6 Å apart. There, at one mean-value k-point, away from Γ, VASP relaxed 41 defect structures with PBEsol, and then, with r²SCAN, the best at each charge that the defect held. A relaxation stops, often at its first step in the second functional, once it is predicted to gain under 4 meV more in the first or 8 meV in the second, and that gain is counted. One that runs out of steps may have up to 50 meV left. The size correction (after Kumagai and Oba) uses a static permittivity of 5.8 to 9.1 by axis. Of two sites it is on the one that is lowest at a charge of 0, by 0.27 eV in PBEsol. Its other charges were started only there, and on another site its levels may differ.", "The band edges are HSE06's, by our DFT code, 5.5 eV apart. Aligned by the mean electrostatic potential, HSE06's valence-band top lies 0.84 eV below r²SCAN's, and its conduction-band bottom 0.23 eV above r²SCAN's, whose gap is 4.48 eV with the supercell's settings. Unless it is said below, a deep level stays put while those edges move, so its depth changes by that edge's shift.", "The defect's levels aren't settled, since at a charge of −4 a run didn't finish or didn't settle.", "The study goes on without counting those runs of the defect, so none of the numbers below is settled. As the Fermi level rises through the gap, the defect's charge goes from +1 to 0, then −1. (+1/0) lies 0.79 eV above the valence-band top and 4.76 eV below the conduction-band bottom. (0/−1) lies 2.98 eV above the valence-band top and 2.57 eV below the conduction-band bottom.", "At a charge of 0, with four unpaired electrons and 79% of the atoms' spin on one Co, it has 4 O at 1.78 to 2.00 Å, where Al had 4 O at 1.72 to 1.81 Å. At a charge of −1, with three unpaired electrons and 91% of the atoms' spin on one Co, it has 4 O at 1.88 to 2.05 Å, where Al had 4 O at 1.72 to 1.81 Å. At a charge of +1, with five unpaired electrons and 67% of the atoms' spin on one Co, it has 4 O at 1.75 to 1.86 Å, where Al had 4 O at 1.72 to 1.81 Å.", "Formation energy, not settled: 0.80 eV with the Fermi level in mid-gap (0.02 eV at the valence-band top and −1.77 eV at the conduction-band bottom), under the conditions of growth that favour the defect most, with chemical potentials, counted from the elements at 0 K, of −1.72 eV for Co and −6.64 eV for Al, in equilibrium with O₂ gas at 1000 K and 1 bar, solid SrAl₁₂O₁₉ from the Materials Project, solid Sr₄Al₁₄O₂₅ from the Materials Project and solid Co₃O₄ from the Materials Project. Where the energy is below zero, the defect would form until it had moved the Fermi level. These energies put the crystal 13 meV per atom above its competing phases of other formulas, which is within the functional's error, so it is taken as level with them, which narrows the chemical potentials' range or fixes them.", "At a charge of −1 the defect can capture a hole from the valence-band top, which frees 2.98 eV. Its luminescence isn't settled, since its levels aren't, so these numbers are only for information. The atoms then move, by 3.1 amu^½ Å in mass-weighted distance, and give 1.14 eV to phonons, so the emission peaks at 1.83 eV. Of that relaxation, 0.42 eV is the correction for the cell's size, mostly for the ions' polarisation beyond it. The motion and its forces are only those within the cell. By the forces that set off that motion, the phonons' mean energy is 78 meV, and so the Huang–Rhys factor is 15. That makes the band 0.70 eV wide at half its height in the cold, and 0.74 eV at 300 K. The two states' parabolas cross 0.74 eV up, which is the classical barrier to capture without light. Any error in HSE06's gap passes into these energies.", "At a charge of +2 and −4 at least one starting structure didn't settle, or rearranged the whole cell, and is left out. Where Co has a partly filled d or f shell, its levels are less sure, since r²SCAN misplaces such a shell. At a charge of +2 a state with four unpaired electrons lay lowest in PBEsol, but had some of its charge in a band. So the one that was kept, with no unpaired electrons, may be an excited state, and that charge more stable than it seems."]}, "run_times": {"this_property": ["Our DFT code, r²SCAN single point (24 atoms, 32 k-points): 7 s on 4 vCPUs (AMD EPYC 9R45).", "Our DFT code, HSE06 single point (24 atoms, 24 k-points): 47 s on 16 vCPUs (AMD EPYC).", "Our DFT code, r²SCAN single point with band energies (24 atoms, 60 k-points, bands at 4 k-points): 12 s on 4 vCPUs (AMD EPYC).", "Our DFT code, r²SCAN DFPT Γ-point phonons, permittivity and Born charges with their ground state (24 atoms, 32 k-points, further k-points of its own for the field's response): 2.1 min on 4 vCPUs (Intel Xeon 6975P-C).", "pydefect, finite-size charge corrections, 42 runs: 2 to 3 s each on 4 vCPUs, summing to 95 s.", "Its runs, timed or not, include those on the perfect crystal, and any on an element, but not those behind its hull of competing phases."]}}